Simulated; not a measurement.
{"formula": "LiAcAgGe2", "space_group": "I-4m2", "property": "electric field gradients and quadrupole couplings", "method": {"name": "r²SCAN", "program": "dft", "known_error": "In our tests on 74 crystals, 83 quadrupole couplings of various elements lay typically 10% from the measured ones, and within 25% four times in five, though small ones can be far off."}, "notes": ["The gradients are for atoms at rest. Vzz is the tensor's principal value of largest size. A coupling is the size of eQVzz/h, for the isotope's tabulated quadrupole moment Q (Stone, IAEA, INDC(NDS)-0833, 2021).", "We haven't compared a gradient at Ac with measurement, so the known error doesn't cover it.", "The values leave out spin–orbit coupling."], "caution": "Some of these results are doubtful; see the notes after them.", "structure": {"cell": {"a": 4.428, "c": 11.019}, "sites": [["Li", "2a", 0, 0, 0], ["Ac", "2c", 0, 0.5, 0.25], ["Ag", "2b", 0, 0, 0.5], ["Ge", "4f", 0, 0.5, 0.6361]], "relaxed_in": "r²SCAN", "starting_structure": "a calculated one from the Alexandria database"}, "values": {"sites": {"Li": {"Vzz_1e21_V_per_m2": -0.07, "asymmetry": 0.0, "Vzz_axis": "along c", "isotope": "7Li", "quadrupole_coupling_size_MHz": 0.066, "highest_NQR_line_MHz": 0.033}, "Ac": {"Vzz_1e21_V_per_m2": 13.7, "asymmetry": 0.0}, "Ag": {"Vzz_1e21_V_per_m2": -2.87, "asymmetry": 0.0}, "Ge": {"Vzz_1e21_V_per_m2": 7.22, "asymmetry": 0.96, "isotope": "73Ge", "quadrupole_coupling_size_MHz": 34.2, "highest_NQR_line_MHz": 5.26}}}, "ground_state": {"method": "r²SCAN", "program": "dft", "energy_above_hull_meV_per_atom": 0, "magnetic_order": "none"}, "notes_on_the_results": {"notes": ["At Ac, Ag and Ge, a coarser mesh of k-points may change the gradient by up to a quarter, or by 0.04 × 10²¹ V/m² where it is small.", "Where the asymmetry is near 1, Vzz's sign and axis say little."]}, "run_times": {"this_property": ["r²SCAN single point with electric field gradients, 2 runs (5 atoms): 45 s (1,600 k-points) and 70 s (4,000 k-points) on 4 vCPUs (Intel Xeon)."]}}